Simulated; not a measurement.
{"formula": "Fe4(C2O4)(PO4)2·2H2O", "space_group": "P2_1/c", "property": "effective masses", "method": {"name": "r²SCAN+U+rVV10 without spin–orbit coupling or phonons, as the bare bands' conductivity masses, averaged over each edge's carriers at 300 K", "program": "The DFT code and BoltzTraP2 26.3.1"}, "notes": ["A carrier's mass is the harmonic mean over directions.", "The distance to the next band is the least at one k-point, among the states within 0.1 eV of the edge.", "The moments are held in their order, which a real crystal may have lost at 300 K. Another order, even of nearly the same energy, can halve or double a heavy mass.", "Values are capped at 50 mₑ. A heavier mass is only rough, and the interpolation's noise can make it far too light.", "These masses can depend strongly on the U, and with the same U two codes differed by a quarter in one of our tests. Real carriers in such a crystal may hop as small polarons, which are left out.", "Coordinates of k are in the reciprocal axes of the conventional cell.", "The remaining notes are on the crystal's structure and ground state.", "In our tests on oxides, the gap in r²SCAN with a U missed measured ones by 0.5 eV on average, and was about as often too wide as too narrow.", "r²SCAN+U+rVV10 can choose the wrong magnetic order, or give one to a crystal that really has none."], "caution": "Some of these results are doubtful; see the notes after them.", "values": {"electron_mass_mₑ": 9.9, "electron_masses_by_direction_mₑ": {"along b": 3.4, "along c": "over 50", "normal to the bc plane": "over 50"}, "electron_density_of_states_mass_mₑ": 12, "effective_density_of_conduction_states_at_300_K_per_cm3": 1.1e+21, "conduction_bottom_at": "zone-boundary point k = (0, 0.5, 0)", "distance_to_the_next_conduction_band_of_its_spin_eV": 0.0, "hole_mass_mₑ": "over 50", "hole_masses_by_direction_mₑ": {"at 25° from the normal to the bc plane": 32, "along b": "over 50", "at 5° from [10−1]": "over 50"}, "hole_density_of_states_mass_mₑ": 23, "effective_density_of_valence_states_at_300_K_per_cm3": 2.7e+21, "valence_top_at": "zone-boundary point k = (0, 0.5, 0)", "distance_to_the_next_valence_band_of_its_spin_eV": 0.0}, "structure": {"cell": {"a": 7.928, "b": 4.797, "c": 15.601, "beta": 116.02}, "sites": [["Fe", "4e", 0.0762, 0.0298, 0.3624], ["Fe", "4e", 0.3931, 0.5231, 0.3047], ["H", "4e", 0.1362, 0.7593, 0.0215], ["H", "4e", 0.2932, 0.5317, 0.0379], ["C", "4e", 0.4341, 0.1246, 0.9924], ["P", "4e", 0.1886, 0.528, 0.6897], ["O", "4e", 0.0398, 0.6463, 0.5959], ["O", "4e", 0.1508, 0.6674, 0.7706], ["O", "4e", 0.1823, 0.2092, 0.693], ["O", "4e", 0.2105, 0.6691, 0.9923], ["O", "4e", 0.3342, 0.1977, 0.9069], ["O", "4e", 0.3864, 0.6351, 0.7101], ["O", "4e", 0.4373, 0.2374, 0.0652]], "relaxed_in": "r²SCAN+U+rVV10 (U = 2.5 eV on Fe)", "starting_structure": "a calculated one from the Materials Project"}, "ground_state": {"method": "r²SCAN+U+rVV10", "program": "dft", "energy_above_hull_meV_per_atom": 30, "magnetic_order": "antiferromagnetic"}, "notes_on_the_results": {"notes": ["Electrons, whose edge lies at the zone-boundary point k = (0, 0.5, 0): 3.41 mₑ along b, 120 along c and 2100 normal to the bc plane, with a harmonic mean of 9.93. Their density-of-states mass, with all bands and valleys, is 12.2 mₑ. At the edge's own wavevector, the next band of its spin lies 0.02 eV higher. Among the states within 0.1 eV of the edge, that vertical distance falls to zero.", "Holes, whose edge lies at the zone-boundary point k = (0, 0.5, 0): 32.0 mₑ at 25° from the normal to the bc plane, 150 along b and 210 at 5° from [10−1], with a harmonic mean of 70. Their density-of-states mass, with all bands and valleys, is 22.8 mₑ. At the edge's own wavevector, the next band of its spin lies 0.02 eV lower. Among the states within 0.1 eV of the edge, that vertical distance falls to zero.", "The interpolation failed our checks on a uniform k-mesh of 96 points, so these masses are from one of 288, with any finer points near the band edges.", "The remaining notes are on the crystal's structure and ground state.", "Learned potentials relaxed some other structures of this formula and put them higher, and DFT didn't calculate them, so one may still be lower."], "on_the_method": {"known_error": "We have no test on magnets or on bands as narrow as its electrons' and holes', whose masses depend strongly on the functional and the U, and whose real carriers often hop as small polarons."}}, "run_times": {"this_property": ["r²SCAN+U+rVV10 single point with band energies, 8 runs (52 atoms, 80 k-points, spin-polarised): from 2.2 min (bands at 36 k-points) to 11 min (bands at 320 k-points) on 16 vCPUs (AMD EPYC), summing to 55 min.", "BoltzTraP2, band interpolation and Boltzmann transport, 2 runs (52 atoms, 12 bands): 3 s (98 irreducible k-points) and 4 s (352 irreducible k-points) on 4 vCPUs.", "Together these used 15 vCPU-hours."]}}